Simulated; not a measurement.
{"formula": "Co3B", "space_group": "Pnma", "property": "thermal expansion", "method": {"name": "harmonic phonons by finite displacements in r²SCAN", "program": "Our DFT code for the forces and phonopy 4.13 for the interpolation, with our own scripts for the force constants and sums", "known_error": "In our tests of r²SCAN, 11 of 136 crystals with a measured structure had an imaginary mode, and in 7 crystals whose lowest mode was at 20i to 73i cm⁻¹, VASP's lay within 9 cm⁻¹ of it."}, "notes": ["The electrons are smeared by 0.15 eV, which weakens any anomaly that comes from the Fermi surface.", "The k-points can move a metal's low modes far: in our tests a denser mesh raised one by half in one metal, and made a large imaginary one real in another.", "The remaining notes are on the crystal's structure and ground state.", "r²SCAN puts the magnetic metals Cr, Fe and Co too low in energy beside many of their compounds, so one that has been made can seem unstable, most of all where that element is among its competing phases.", "r²SCAN can give a metal moments that are too large, or that the real one lacks, and can choose the wrong order."], "caution": "Some of these results are doubtful; see the notes after them.", "structure": {"cell": {"a": 5.11, "b": 6.571, "c": 4.403}, "sites": [["Co", "4c", 0.0229, 0.25, 0.1345], ["Co", "8d", 0.1837, 0.0594, 0.6507], ["B", "4c", 0.3801, 0.25, 0.9392]], "relaxed_in": "r²SCAN", "starting_structure": "a measured one from the Crystallography Open Database"}, "values": {"mean_linear_expansion_at_300_K_1e-6_per_K": null}, "ground_state": {"method": "r²SCAN", "program": "our DFT code", "energy_above_hull_meV_per_atom": 36, "magnetic_order": "ferromagnetic"}, "notes_on_the_results": {"notes": ["No expansion was calculated, since the quasi-harmonic approximation needs every phonon to be real.", "The imaginary modes weren't calculated again with more k-points, although too few can make one where the bands are steep.", "There are imaginary modes at 3 of the 8 wavevectors that were calculated. The lowest calculated mode is 177i cm⁻¹ at Γ. It has 95% of its kinetic energy on Co. Co moves furthest. So in r²SCAN the crystal would distort at 0 K, but that functional can invent such a mode in a magnetic metal. In our test it gave a stable ferromagnet (hcp Co) a mode of about 250i cm⁻¹ in two codes, where PBEsol has a real one at 266 cm⁻¹."]}, "run_times": {"this_property": ["Our DFT code, r²SCAN single point, 60 runs (spin-polarised): from 25 s (16 atoms, 288 k-points) to 7.2 min (32 atoms, 144 k-points) on 16 vCPUs, summing to 3.4 h.", "phonopy, phonon spectrum and thermal properties from given force constants (16 atoms): 2 s on 4 vCPUs (Intel Xeon).", "phonopy, phonon density of states from given force constants (16 atoms): 2 s on 4 vCPUs (AMD EPYC).", "Together these used 55 vCPU-hours."]}}